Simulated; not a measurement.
{"formula": "Li4CaP2", "space_group": "R-3m", "property": "electric field gradients and quadrupole couplings", "method": {"name": "r²SCAN", "program": "dft", "known_error": "In our tests on 74 crystals, 83 quadrupole couplings of various elements lay typically 10% from the measured ones, and within 25% four times in five, though small ones can be far off."}, "notes": ["The gradients are for atoms at rest. Vzz is the tensor's principal value of largest size. A coupling is the size of eQVzz/h, for the isotope's tabulated quadrupole moment Q (Stone, IAEA, INDC(NDS)-0833, 2021). A site's number counts its element's sites in the structure's order.", "The remaining notes are on the crystal's structure and ground state.", "The gap in r²SCAN is typically 20 to 30% too narrow, by our tests."], "values": {"sites": {"Li1": {"Vzz_1e21_V_per_m2": -0.085, "asymmetry": 0.0, "Vzz_axis": "along c (towards a neighbouring P)", "isotope": "7Li", "quadrupole_coupling_size_MHz": 0.082, "highest_NQR_line_MHz": 0.041}, "Li2": {"Vzz_1e21_V_per_m2": 0.32, "asymmetry": 0.0, "Vzz_axis": "along c", "isotope": "7Li", "quadrupole_coupling_size_MHz": 0.308, "highest_NQR_line_MHz": 0.154}, "Ca": {"Vzz_1e21_V_per_m2": -0.61, "asymmetry": 0.0, "isotope": "43Ca", "quadrupole_coupling_size_MHz": 0.602, "highest_NQR_line_MHz": 0.129}, "P": {"Vzz_1e21_V_per_m2": 1.41, "asymmetry": 0.0}}}, "structure": {"cell": {"a": 4.219, "c": 22.563}, "sites": [["Li", "6c", 0, 0, 0.1368], ["Li", "6c", 0, 0, 0.4236], ["Ca", "3a", 0, 0, 0], ["P", "6c", 0, 0, 0.2498]], "relaxed_in": "r²SCAN", "starting_structure": "a calculated one, made by putting other elements into a structure from the Materials Project or the Crystallography Open Database and relaxing it with the learned potential PET-OMat"}, "ground_state": {"method": "r²SCAN", "program": "dft", "energy_above_hull_meV_per_atom": 4, "magnetic_order": "none"}, "run_times": {"this_property": ["r²SCAN single point with electric field gradients (7 atoms, 392 k-points): 9 s on 4 vCPUs (Intel Xeon)."]}}